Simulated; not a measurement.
{"formula": "Cu2ZnGeTe3S", "space_group": "Cm", "property": "point defect", "of": {"defect": "Mg on Cu's site"}, "method": {"name": "HSE06 supercell at one k-point, with the atoms held where r²SCAN+rVV10 left them after a search in PBEsol, and corrected for its size", "program": "VASP 6.6.1, with our DFT code for the band gap and the permittivities, and pydefect 0.10.1 for the correction", "known_error": "Twenty donors' levels were 0.13 eV from measured ones on average, but the eight deeper than 0.1 eV were 0.3 off and the worst 1.2; those tests had no host whose gap r²SCAN closes."}, "notes": ["Charges from +1 to −1 were calculated, in a supercell of 48 atoms whose images lie 10.9 Å apart. There, at one mean-value k-point, away from Γ, VASP relaxed ten defect structures with PBEsol, and then, with r²SCAN+rVV10, the best at each charge that the defect held. A relaxation stops, often at its first step in the second functional, once it is predicted to gain under 4 meV more in the first or 8 meV in the second, and that gain is counted. One that runs out of steps may have up to 50 meV left. The size correction (after Kumagai and Oba) uses a static permittivity of 10.8 to 11.8 by axis, from our DFT code's perturbation theory with r²SCAN. That functional gives this crystal next to no gap, so the permittivity is a rough one, from a coarse k-mesh that avoids the points of high symmetry, and with the response to a field in HSE06.", "A shallow level's depth isn't the hybrid's own, since the model takes its mass and permittivity from the study in r²SCAN.", "The remaining notes are on the crystal's structure and ground state.", "r²SCAN+rVV10 puts Cu's and Ag's filled d levels too high, so such a compound's gap is typically 0.6 to 1.1 eV too narrow, and can close."], "caution": "Some of these results are doubtful; see the notes after them.", "structure": {"cell": {"a": 8.185, "b": 8.263, "c": 7.051, "beta": 124.96}, "sites": [["Cu", "4b", 0, 0.2235, 0], ["Zn", "2a", 0.4655, 0, 0.4591], ["Ge", "2a", 0.0059, 0, 0.4673], ["Te", "2a", 0.613, 0, 0.2034], ["Te", "4b", 0.1221, 0.2503, 0.7407], ["S", "2a", 0.112, 0, 0.2246]], "relaxed_in": "r²SCAN+rVV10", "starting_structure": "a calculated one from the Open Quantum Materials Database"}, "values": {"host_band_gap_eV": 0.49, "stable_charges": [1, 0], "transition_levels": [{"charges": "+1/0", "above_valence_band_eV": 0.46, "below_conduction_band_eV": 0.02, "kind": "shallow donor"}]}, "ground_state": {"method": "r²SCAN+rVV10", "program": "our DFT code", "energy_above_hull_meV_per_atom": 61, "magnetic_order": "none"}, "notes_on_the_results": {"notes": ["VASP then ran HSE06 on two of the defect's structures and on the perfect cell, with the atoms held. Those are the states that were stable in r²SCAN or might become so, and the hybrid hasn't tested any other charge. The valence-band top is the perfect cell's highest level, moved by r²SCAN's step from its k-point to the true top, and the gap of 0.5 eV is HSE06's by our DFT code. Spin–orbit coupling is left out, and may narrow that gap by up to a few tenths of an eV.", "As the Fermi level rises through the gap, the defect's charge goes from +1 to 0. (+1/0) is shallow: no deeper state of its electron was found, and a hydrogen-like model with a calculated band mass of 0.23 free-electron masses binds it by roughly 0.024 eV. No negative state was found to be stable in the gap.", "Counting from the valence-band top, the study from r²SCAN+rVV10's energies, in the same gap, has (+1/0) shallow, about 0.024 eV from the conduction-band bottom by a hydrogen-like model.", "At a charge of +1, it has 1 S at 2.41 Å and 3 Te at 2.69 to 2.74 Å, where Cu had 1 S at 2.26 Å and 3 Te at 2.54 to 2.57 Å.", "In HSE06 some of the charge is in a band at a charge of 0, so that state is left out.", "At a charge of −1 the extra electrons spread widely from each of the search's usual starting structures that settled in PBEsol, whose conduction band lies too low. So four distorted starting structures were relaxed again at a k-point where that band lies 0.20 eV higher. None gave a settled structure with those electrons localised in the gap. A DX centre isn't ruled out.", "These further numbers aren't settled. A state at a charge of 0 isn't counted, since some of the charge is in a band. If it is counted, then by HSE06's own states, at +1 and 0, (+1/0) lies 0.52 eV inside the conduction band. The energy of so spread an electron depends on the cell. At its one k-point, the perfect crystal's lowest empty level lies 0.72 eV above the conduction-band bottom, and the electron gains up to 0.11 eV by exchange with itself.", "With so narrow a gap in r²SCAN the bands are far from parabolic, so the band mass is rough, and so is a shallow level's depth. Only the nearest neighbours are listed, so longer bonds may be left out.", "In r²SCAN+rVV10 the crystal's bands meet or nearly do, so its step to the valence-band top is rough."]}, "run_times": {"this_property": ["Our DFT code, r²SCAN single point, 2 runs (8 atoms): 25 s (60 k-points) and 35 s (200 k-points) on 4 vCPUs (Intel Xeon).", "Our DFT code, r²SCAN single point with band energies, 4 runs (8 atoms): from 14 s (100 k-points, bands at 4 k-points) to 1.8 min (128 k-points, bands at 1,053 k-points) on 4 vCPUs (Intel Xeon), summing to 3.5 min.", "Our DFT code, HSE06 single point with band energies, 2 runs (8 atoms, 75 k-points): 76 s (bands at 5 k-points) and 1.9 min (bands at 3 k-points) on 16 vCPUs (AMD EPYC).", "Our DFT code, HSE06 single point (8 atoms, 75 k-points): 72 s on 16 vCPUs (AMD EPYC).", "Our DFT code, r²SCAN DFPT permittivity and Born charges with their ground state, stopped by an error (8 atoms, 45 k-points): 2.5 min on 16 vCPUs (AMD EPYC).", "Our DFT code, HSE06 DFPT permittivity and Born charges with their ground state (8 atoms, 45 k-points): 14 min on 16 vCPUs (AMD EPYC).", "Our DFT code, r²SCAN DFPT Γ-point phonons with their ground state (8 atoms, 45 k-points): 30 min on 4 vCPUs (AMD EPYC 9R45).", "pydefect, finite-size charge corrections, 10 runs: 2 s each on 4 vCPUs, summing to 20 s.", "Its runs, timed or not, include those on the perfect crystal, and the semilocal search for the defect's structures."]}}